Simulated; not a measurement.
{"material": "amorphous Ge₃₆S₅₀Te₁₄", "nominal_atomic_percent": {"Ge": 36.0, "S": 50.0, "Te": 14.0}, "how_its_cells_were_made": "A learned potential (a NEP) cooled 6 melts of about 100 atoms (starting temperature 1200 K) at 0.7 K/ps, under 0.3 GPa, and another, PET-MAD, annealed them. VASP, in r²SCAN+rVV10 without spin, then relaxed each glass's atoms and volume at 0 K. The melts were cooled under a load, which was chosen to bring six trial glasses near their measured densities. So fast a quench leaves more disorder than a real glass has, and the composition may really crystallise or unmix.", "cell": "Number 3 of 6. One cell's values scatter about the glass's.", "atoms_in_the_cell": {"Ge": 36, "S": 50, "Te": 14}, "structure": {"method": "A learned potential's quench, last relaxed in r²SCAN+rVV10 by our DFT code.", "cubic_cell_side_angstrom": 14.103, "positions_angstrom": {"Ge": [[12.34, 4.95, 11.27], [3.53, 7.03, 0.35], [13.28, 3.38, 13.02], [7.32, 3.18, 7.53], [9.98, 2.98, 9.64], [6.29, 10.09, 8.7], [9.12, 9.52, 11.07], [12.27, 9.42, 6.51], [7.43, 6.33, 9.13], [11.75, 10.74, 8.76], [12.27, 1.14, 13.9], [4.08, 4.09, 8.51], [1.35, 9.84, 13.18], [9.21, 2.89, 0.58], [0.07, 9.65, 2.33], [0.76, 5.38, 8.82], [9.75, 9.74, 4.14], [8.26, 0.21, 1.63], [4.0, 10.4, 7.89], [6.89, 11.44, 12.26], [1.38, 8.41, 6.84], [5.75, 6.65, 6.49], [13.09, 11.44, 10.82], [11.26, 7.62, 2.89], [3.88, 12.5, 5.5], [8.61, 12.56, 4.87], [5.77, 7.23, 1.38], [4.53, 3.21, 0.54], [12.57, 4.25, 2.12], [6.21, 13.81, 7.84], [2.46, 4.16, 11.55], [2.99, 8.05, 3.44], [14.02, 12.51, 0.52], [10.8, 2.71, 7.28], [12.0, 0.11, 9.16], [5.47, 0.64, 13.63]], "S": [[7.2, 8.27, 7.61], [2.09, 6.62, 1.97], [13.36, 11.7, 2.51], [10.57, 12.67, 8.54], [6.08, 13.55, 1.32], [12.54, 1.33, 7.35], [7.1, 8.42, 0.05], [7.67, 2.96, 9.72], [10.02, 9.23, 9.11], [4.94, 6.14, 8.76], [2.11, 4.21, 7.46], [9.47, 12.82, 2.66], [13.34, 8.03, 3.64], [13.94, 8.76, 0.29], [8.18, 2.17, 2.6], [4.07, 3.02, 10.44], [7.47, 11.82, 8.14], [9.03, 11.67, 11.68], [6.41, 2.68, 13.55], [13.15, 4.1, 9.31], [2.53, 7.08, 5.4], [9.07, 0.64, 13.75], [3.83, 5.04, 13.24], [4.33, 10.28, 5.69], [7.72, 10.43, 4.49], [2.03, 13.0, 4.38], [10.37, 9.43, 1.97], [0.17, 0.54, 0.87], [6.64, 9.44, 10.93], [10.95, 1.32, 10.76], [10.12, 4.76, 10.95], [10.96, 5.8, 1.67], [3.22, 8.59, 12.88], [0.41, 10.26, 6.25], [2.75, 8.75, 8.6], [7.87, 5.34, 6.98], [1.04, 2.59, 11.96], [1.81, 6.1, 10.67], [5.16, 2.86, 7.0], [0.08, 4.59, 0.61], [13.91, 7.08, 7.74], [11.18, 11.07, 5.21], [2.17, 10.04, 2.99], [3.4, 1.35, 0.02], [5.21, 8.34, 3.26], [13.9, 13.43, 10.0], [1.96, 11.79, 14.02], [11.47, 2.34, 1.71], [0.84, 10.13, 11.02], [9.95, 7.58, 4.72]], "Te": [[13.53, 4.21, 4.57], [6.53, 10.76, 0.64], [4.68, 3.93, 2.99], [8.7, 1.38, 6.34], [10.07, 7.84, 12.82], [11.1, 4.82, 5.86], [5.65, 13.51, 11.35], [5.96, 13.94, 4.99], [1.77, 1.08, 5.37], [7.14, 5.21, 1.93], [11.99, 11.85, 13.13], [12.48, 7.55, 11.55], [3.39, 12.93, 8.08], [1.97, 2.75, 3.24]]}}, "density": {"method": "The volume that VASP's r²SCAN+rVV10 gave after the learned potential's quench.", "known_error": "It was about 4% under the measured density in 32 chalcogenide glasses and films.", "g_per_cm3": 3.55}, "thermal_conductivity": {"method": "Calculated by the harmonic theory of Allen and Feldman, in r²SCAN+rVV10 without spin, by our plane-wave PAW DFT code. That relaxed the cell's atoms again at its volume, to 0.003 eV/Å, and found its force constants by perturbation theory, at 300 eV and Γ. They were interpolated to 4×4×4 wavevectors, with the long-ranged forces of the Born charges. A mode's diffusivity sums its couplings to the others by the heat flux, and we gave that sum's delta function a Gaussian's standard deviation of 0.51 meV, which is four spacings of the lower half of the modes. The modes have Bose–Einstein statistics, and the structure is frozen at every temperature. Anharmonicity, the long free paths of sound waves, any electrons' heat and a film's interfaces are left out.", "known_error": "It usually reads low, and it failed its check on changes. For about 35 chalcogenide glasses and films at room temperature, it gave a median of about 0.75 of the measured value, and 0.6 to 1.15 for eight in ten. Most bulk selenides read about 0.7, as did Ge₂Sb₂Te₅, the best-measured film, while one laboratory's films and two Te-rich glasses mostly read high. It followed the changes among bulk Ge–Ga–Se glasses, but among like tellurides it did worse than assuming none. Other temperatures are unchecked, and many such glasses soften or crystallise below 600 K.", "at_300_k_w_per_m_k": 0.188, "along_x_y_and_z_at_300_k_w_per_m_k": [0.182, 0.216, 0.165], "by_temperature_w_per_m_k": {"100 K": 0.158, "150 K": 0.173, "200 K": 0.181, "250 K": 0.185, "300 K": 0.188, "400 K": 0.19, "500 K": 0.192, "600 K": 0.193}}, "dielectric_response": {"method": "Perturbation theory in r²SCAN+rVV10 by our DFT code, on one shifted k-point, with the ions' part from the harmonic modes at Γ. One soft mode can dominate that part in a cell.", "known_error": "These weren't checked against measurements, and defect levels in a quenched cell's gap can inflate them. In 99 chalcogenide cells the electronic constant was a median 6% above that of a method in VASP, and the static one 9%.", "electronic_dielectric_constant": 7.24, "static_dielectric_constant": 11.9, "mean_born_charges_e": {"Ge": 2.46, "S": -1.67, "Te": -0.35}}, "run_times": ["r²SCAN+rVV10 relaxation, perturbation theory with a field and Allen–Feldman sums in our DFT code (100 atoms): 708 s on 16 vCPUs (AMD EPYC)."]}